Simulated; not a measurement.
{"formula": "C36H34O2", "space_group": "P-1", "property": "band gap under pressure", "method": {"name": "r²SCAN+rVV10, from cells of slightly less and more volume with the shape and atoms relaxed, at 0 K", "program": "dft", "known_error": "In our tests of r²SCAN on nine mostly stiff crystals without moments, the gap's dE/d ln V was on average 1.0 eV from the measured one and its dE/dP 7 meV per GPa, though a soft crystal's error per GPa can be many times that."}, "notes": ["Its molecules, chains or layers are only weakly bound to one another, so the modulus, and any slope per GPa, is rough."], "caution": "Some of these results are doubtful; see the notes after them.", "values": {"gap_slope_with_pressure_meV_per_GPa": -77.8, "gap_slope_with_log_volume_eV": 0.99, "least_direct_gap_slope_with_log_volume_eV": 0.46, "hydrostatic_bulk_modulus_GPa": 12.7}, "structure": {"cell": {"a": 4.963, "b": 8.975, "c": 15.194, "alpha": 72.95, "beta": 82.32, "gamma": 77.32}, "sites": [["C", "2i", -0.0474, 0.1327, 0.2028], ["C", "2i", 0.0285, 0.6555, 0.9447], ["C", "2i", 0.0735, 0.0264, 0.7404], ["C", "2i", 0.0539, 0.8165, 0.8893], ["C", "2i", 0.052, 0.7586, 0.3957], ["C", "2i", 0.0976, 0.3347, 0.6305], ["C", "2i", 0.0611, 0.9125, 0.3419], ["C", "2i", 0.2262, 0.1191, 0.7656], ["C", "2i", 0.1878, 0.3651, 0.9852], ["C", "2i", 0.2374, 0.272, 0.7103], ["C", "2i", 0.2187, 0.5216, 0.9297], ["C", "2i", 0.3302, 0.7803, 0.5069], ["C", "2i", 0.3869, 0.2329, 0.9699], ["C", "2i", 0.3609, 0.5942, 0.1479], ["C", "2i", 0.3615, 0.2421, 0.3708], ["C", "2i", 0.3958, 0.7481, 0.0953], ["C", "2i", 0.4524, 0.536, 0.8646], ["C", "2i", 0.4657, 0.6724, 0.5922], ["H", "2i", -0.0101, 0.2137, 0.239], ["H", "2i", 0.1076, 0.4528, 0.5863], ["H", "2i", 0.0717, 0.9001, 0.9267], ["H", "2i", 0.1791, 0.9851, 0.3607], ["H", "2i", 0.1873, 0.8836, 0.5221], ["H", "2i", 0.1824, 0.5807, 0.1971], ["H", "2i", 0.2144, 0.1903, 0.4251], ["H", "2i", 0.3409, 0.0706, 0.8268], ["H", "2i", 0.2457, 0.8501, 0.1063], ["H", "2i", 0.3595, 0.3424, 0.7296], ["H", "2i", 0.3062, 0.6299, 0.645], ["H", "2i", 0.2427, 0.3244, 0.3148], ["H", "2i", 0.3665, 0.1152, 0.0127], ["H", "2i", 0.4869, 0.8238, 0.4531], ["H", "2i", 0.4052, 0.4318, 0.4256], ["H", "2i", 0.4841, 0.6538, 0.826], ["H", "2i", 0.4915, 0.1469, 0.3444], ["O", "2i", 0.1814, 0.6893, 0.475]], "relaxed_in": "r²SCAN+rVV10", "starting_structure": "a measured one from the Crystallography Open Database"}, "ground_state": {"method": "r²SCAN+rVV10", "program": "dft", "energy_above_hull_meV_per_atom": 159, "band_gap_eV": 1.85, "magnetic_order": "none"}, "notes_on_the_results": {"notes": ["With 2% less and more volume (steps of 0.02 in ln V), and the shape and atoms relaxed, the pressure changes by +0.28 and −0.23 GPa, which is a bulk modulus of 12.7 GPa. Each 1% of volume changes a by 0.44%, b by 0.28% and c by 0.38%, and the angles too.", "The r²SCAN+rVV10 gap changes by −21 meV when squeezed and by +18 meV when stretched, so dE/d ln V is 0.99 eV and dE/dP is −77.8 meV per GPa.", "The least direct gap changes by −10 meV when squeezed and by +8 meV when stretched, so its dE/d ln V is 0.46 eV and its dE/dP is −36.3 meV per GPa.", "Its elastic constants didn't settle whether the structure is mechanically stable, and these results are for it with its symmetry kept.", "A slope of under 1 eV in the volume is within the method's error, so even its sign is unsure.", "The remaining notes are on the crystal's structure and ground state.", "Its volume ends 7% smaller and its cell's a ends 9% shorter than in the measured structure from which it began. The calculation leaves out thermal and zero-point expansion.", "In our tests on crystals of molecules, so narrow a gap in r²SCAN+rVV10 was typically 25 to 40% narrower than HSE06's, which may itself be too narrow."]}, "run_times": {"this_property": ["r²SCAN+rVV10 relaxation in a fixed cell, 11 runs (72 atoms, 64 k-points): from 60 s (1 step) to 3.4 min (9 steps) on 16 vCPUs (Intel Xeon), summing to 24 min.", "r²SCAN+rVV10 single point with band energies, 3 runs (72 atoms, 24 k-points): from 13 s (bands at 55 k-points) to 27 s (bands at 40 k-points) on 16 vCPUs, summing to 59 s.", "Together these used 6.7 vCPU-hours."]}}